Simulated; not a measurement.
{"formula": "CaMgZnF6", "space_group": "P-31c", "property": "pair of antisites", "of": {"defect": "Mg and Zn on each other's sites", "charge": 0}, "method": {"name": "r²SCAN supercell, relaxed in a fixed cell", "program": "dft", "known_error": "It wasn't checked against measurement; in our tests larger cells changed it by up to 0.52 eV, and may change it by more where the two atoms aren't neighbours or leave their sites."}, "notes": ["Two nearby atoms of unlike elements, from among Ca, Mg and Zn, were exchanged in a supercell of 72 atoms that repeats every 10.4 Å, and all atoms were relaxed in the fixed cell.", "Only the neutral defect was calculated, though in a crystal with a gap a charged one may cost less.", "The remaining notes are on the crystal's structure and ground state.", "The gap of a halide in r²SCAN is typically 25 to 35% too narrow, by our tests."], "values": {"energy_to_exchange_two_nearby_atoms_eV": 0.0}, "structure": {"cell": {"a": 5.21, "c": 9.728}, "sites": [["Ca", "2b", 0, 0, 0], ["Mg", "2c", "1/3", "2/3", 0.25], ["Zn", "2d", "2/3", "1/3", 0.25], ["F", "12i", 0.0066, 0.3568, 0.1385]], "relaxed_in": "r²SCAN", "starting_structure": "a calculated one from the Alexandria database"}, "ground_state": {"method": "r²SCAN", "program": "dft", "energy_above_hull_meV_per_atom": 21, "magnetic_order": "none"}, "notes_on_the_results": {"notes": ["The cheapest pair is Mg–Zn (3.01 Å), whose exchange takes 0.00 eV.", "The mean distance to the atoms that were nearest to each site goes from 1.98 to 2.03 Å with Zn on Mg's site (6 F) and from 2.03 to 1.99 Å with Mg on Zn's site (6 F).", "The crystal's gap in r²SCAN is 6.35 eV, and the swap leaves no level deep in it, and no free electrons or holes.", "A learned potential (PET-OMat) gave DFT its first guess, and found no other low minimum by pushing the atoms around this pair, leaving aside any in which it goes back. Further pairs were relaxed only with that potential, which puts Ca–Mg (3.87 Å) and Ca–Zn (3.87 Å) higher, though it can misrank them."]}, "run_times": {"this_property": ["The learned potential PET-OMat, relaxations of a supercell with an antisite pair (72 atoms, 3 defect positions): 35 s on 16 vCPUs (AMD EPYC).", "r²SCAN relaxation in a fixed cell, 2 runs (72 atoms, 6 k-points, 4 steps): 17 to 21 s each on 16 vCPUs (AMD EPYC).", "r²SCAN single point, 3 runs (72 atoms): from 23 s to 30 s (both of those: 6 k-points, spin-polarised) on 16 vCPUs (AMD EPYC), summing to 82 s.", "r²SCAN single point, 2 runs (18 atoms): 9 s (24 k-points) and 22 s (108 k-points) on 4 vCPUs (Intel Xeon).", "Together these used 43 vCPU-minutes.", "Its runs, timed or not, include those on the perfect crystal."]}}